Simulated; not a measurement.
{"series": "Conductors on both sides of 7 atomic planes of Ta-terminated WC-type TaN(0001)", "what_changes": "the conductor, and with it the match of the lattices", "about": "These values are gathered from the members' own records, and the series may have further members that aren't given here. A pair of members is compared in the methods that have both. The methods disagree on it if two put it in opposite orders, each by more than any stated margin, and it's otherwise too close to tell if one is within that margin. Signs are counted likewise. A percentage is null where the mean size is within the margin. Agreement between methods doesn't show that they're right.", "quantities": [{"quantity": "the specific resistance at 300 K, in fΩ m²", "methods_and_checks": ["Landauer transmission at zero bias between perfect leads, by plane-wave DFT, with every method on one structure. The value is 1/G − (1/G₁ + 1/G₂)/2, where G₁ and G₂ are the ballistic conductances of the two leads alone. This method missed its lab check. On sharp joins of 27 pairs of elemental metals, the main method differed from the resistances measured in cold, mostly sputtered multilayers by a factor of 1.8 on average, with 16 too high, and several off by over threefold. A magnet counted by a quarter of the sum of its two spins' resistances. Without the 4 pairs that mix most in those samples the mean factor was 1.6. Where two pairs' measurements differ by over 75%, it ordered them rightly 83% of the time. Through a layer of h-BN it was many orders of magnitude under the one measurement, whose transferred sheet may not have been in clean contact. We found no usable measurement for a conducting liner, a residue or a compound's join."], "members": [{"member": "Cu(111)", "note": "4:3:4 cells of Cu:TaN:Cu, with their closest rows of metal atoms 30° apart and strains of up to 0.4%. In r²SCAN, PBEsol and LAK: under 1% of the channels pass, so this is tunnelling, for which the method gives only trends and orders of magnitude. Other forms, in r²SCAN: 170 (0.05 J/m² higher).", "r²SCAN": 188.0, "PBEsol": 101.0, "LAK": 342.0}, {"member": "Ir(111)", "note": "16:13:16 cells of Ir:TaN:Ir, with their closest rows of metal atoms 14° apart and strains of up to 1.8%. In r²SCAN and LAK: under 1% of the channels pass, so this is tunnelling, for which the method gives only trends and orders of magnitude.", "r²SCAN": 52.6, "PBEsol": 45.6, "LAK": 54.8}, {"member": "Mo(110)", "note": "15:14:15 cells of Mo:TaN:Mo, with their closest rows of metal atoms 0° apart and strains of up to 0.9%.", "r²SCAN": 41.6, "PBEsol": 34.4, "LAK": 40.7}, {"member": "Rh(111)", "note": "16:13:16 cells of Rh:TaN:Rh, with their closest rows of metal atoms 14° apart and strains of up to 1.0%. In r²SCAN, PBEsol and LAK: under 1% of the channels pass, so this is tunnelling, for which the method gives only trends and orders of magnitude.", "r²SCAN": 50.4, "PBEsol": 45.1, "LAK": 49.7}, {"member": "Ru(0001)", "note": "16:13:16 cells of Ru:TaN:Ru, with their closest rows of metal atoms 14° apart and strains of up to 1.4%.", "r²SCAN": 40.1, "PBEsol": 35.2, "LAK": 39.7}], "agreement": {"margin": 0.02, "all methods": {"on_each_member's_sign": {"agree": 5, "disagree": 0}, "on_each_pair's_order": {"agree": 9, "disagree": 1}}, "PBEsol against r²SCAN": {"on_each_member's_sign": {"agree": 5, "disagree": 0}, "on_each_pair's_order": {"agree": 9, "disagree": 1}, "mean_difference": -22.3, "mean_absolute_difference_as_percent_of_the_mean_size": 29.9, "mean_absolute_difference_in_changes_between_members_as_percent_of_their_mean_size": 54.1}, "LAK against r²SCAN": {"on_each_member's_sign": {"agree": 5, "disagree": 0}, "on_each_pair's_order": {"agree": 10, "disagree": 0}, "mean_difference": 30.8, "mean_absolute_difference_as_percent_of_the_mean_size": 42.4, "mean_absolute_difference_in_changes_between_members_as_percent_of_their_mean_size": 101.9}}}, {"quantity": "the work of adhesion (the least, where several interfaces were parted), in J/m²", "methods_and_checks": ["Plane-wave DFT, at 0 K, with the other methods as single points. Works of adhesion missed our lab check, on 12 similar pairs, nearly all with Cu. Clean cells at 0 K differed from the measurements, most of which were made hot, by 99% of their size on average (10 too high)."], "members": [{"member": "Cu(111)", "note": "4:3:4 cells of Cu:TaN:Cu, with their closest rows of metal atoms 30° apart and strains of up to 0.4%.", "r²SCAN": 3.85, "PBEsol": 4.03, "RPBE": 3.15}, {"member": "Ir(111)", "note": "16:13:16 cells of Ir:TaN:Ir, with their closest rows of metal atoms 14° apart and strains of up to 1.8%.", "r²SCAN": 6.02, "PBEsol": 6.17, "RPBE": 5.21}, {"member": "Mo(110)", "note": "15:14:15 cells of Mo:TaN:Mo, with their closest rows of metal atoms 0° apart and strains of up to 0.9%.", "r²SCAN": 5.78, "PBEsol": 5.92, "RPBE": 5.07}, {"member": "Rh(111)", "note": "16:13:16 cells of Rh:TaN:Rh, with their closest rows of metal atoms 14° apart and strains of up to 1.0%.", "r²SCAN": 5.75, "PBEsol": 5.95, "RPBE": 4.97}, {"member": "Ru(0001)", "note": "16:13:16 cells of Ru:TaN:Ru, with their closest rows of metal atoms 14° apart and strains of up to 1.4%.", "r²SCAN": 5.56, "PBEsol": 5.75, "RPBE": 4.82}], "agreement": {"margin": 0.05, "all methods": {"on_each_member's_sign": {"agree": 5, "disagree": 0}, "on_each_pair's_order": {"agree": 9, "disagree": 0, "too_close_to_tell": 1}}, "PBEsol against r²SCAN": {"on_each_member's_sign": {"agree": 5, "disagree": 0}, "on_each_pair's_order": {"agree": 9, "disagree": 0, "too_close_to_tell": 1}, "mean_difference": 0.172, "mean_absolute_difference_as_percent_of_the_mean_size": 3.2, "mean_absolute_difference_in_changes_between_members_as_percent_of_their_mean_size": 3.5}, "RPBE against r²SCAN": {"on_each_member's_sign": {"agree": 5, "disagree": 0}, "on_each_pair's_order": {"agree": 9, "disagree": 0, "too_close_to_tell": 1}, "mean_difference": -0.748, "mean_absolute_difference_as_percent_of_the_mean_size": 13.9, "mean_absolute_difference_in_changes_between_members_as_percent_of_their_mean_size": 6.4}}}]}